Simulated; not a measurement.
{"film": "amorphous InGaZnO₄", "defect": "an oxygen vacancy", "method": "Plane-wave PAW DFT in VASP 6.6.1, with the potentials In_d, Ga_d_GW, Zn, O and H, at 450 eV, in a periodic amorphous cell of about 72 metal atoms, made self-consistent at the one k-point (¼, ¼, ¼). Each run begins with a rough one in PBEsol, which in a charged cell gives a BRMIX warning, as it starts from neutral atoms. Every run is a single point at a structure that r²SCAN relaxed in our DFT code, in a cell that a learned potential had quenched. A defect's structure is a minimum from a search about one site. It needn't be the lowest there, nor its charge the stable one. The cell has one defect for about 100 O, and a uniform background cancels any charge. Its O are matched to the perfect film's by the least movement, which also names any vacant site, and a distance from the defect is from the nearest of that site and its H. r²SCAN and LAK are meta-GGAs, and HSE06 is a screened hybrid. A shift is a core electron's binding energy, as XPS sees it, less its element's mean in the perfect cell. An initial-state shift has no hole, and is that of the depth of r²SCAN's 1s level, for the metals too. A shift with the hole comes from the cost in total energy of taking an electron from one atom's O 1s, In 3d, Ga 2p or Zn 2p shell and out of the cell, while the valence electrons relax, without spin, and the atoms and the other core electrons are held. That cost less the 1s level's depth is set against its mean over eight O, or two atoms of that metal, drawn at random from the perfect cell, and the difference is added to the initial-state shift. A defect's cell is aligned with the perfect one on the levels of the half of the atoms that lie furthest from the defect. The atoms described are any hydroxyl's O, the nearest metal to any H on metal and, where electrons are trapped, the nearby metal or pair of metals whose spheres gain most s electrons in r²SCAN. Beside an H, those must also match the metals that hold the electrons in our DFT code. If that leaves no O or no metal, the most changed one is added, which is that within 4 Å whose 1s level the defect moves most, up or down. In, Ga and Zn count as bonded to O within 2.65, 2.35 and 2.5 Å, and to H within 2.45, 2.2 and 2.25, and H to O within 1.3.", "film's_making": "The film is modelled by 8 cubic, periodic and stoichiometric cells of 168 atoms, with no surface and no hydrogen of their own. A learned potential cooled each from a melt, at 10 K/ps from 1,900 to 700 K, at no pressure. r²SCAN relaxed the cells to zero pressure, though a cube keeps a shear stress of about 1 GPa, and aged them: it put a vacancy (neutral, and +2) or a proton at each O, or a hydride beside each metal atom, relaxed, undid that and relaxed again, and kept any form that was over 0.04 eV lower with no O–O or metal–metal bond. A wider search can still find lower ones. A sputtered or ALD film isn't made so, and its structure may differ.", "known_errors": "An initial-state shift can have the wrong sign beside a defect: in our first 450 or so defects, r²SCAN's hole added 0.4 to 1.0 eV at a hydroxyl, and took 0.3 to 1.0 eV from a metal with trapped electrons, 0.2 ± 0.1 from a hydride's metal and 0.1 ± 0.2 from an O beside a vacancy. Beside a charged defect that was alone, with no free carriers, the shifts would be roughly 0.2 eV higher for each positive charge and lower for each negative one, which can be 100% of them, and that isn't added. The few drawn atoms leave the zero of the shifts with a hole unsure by about 0.04 eV, or 8% of a shift of 0.5 eV. In five defects' cells, a cutoff of 600 eV or four k-points moved r²SCAN's shifts by at most 0.01 eV, or 2% of their mean size. Between gases, such shifts were within about 5% of those of PySCF with all electrons, though each metal had only two or three gases. No larger cell was tried, and no second code has repeated a film.", "lab_check": "Against hydroxyls' measured O 1s shifts in eight crystalline hydroxides and oxyhydroxides, r²SCAN's were 14% (0.16 eV) off on average, mostly too small, which passes our bar of 25%. LAK's and HSE06's were 12% off. In amorphous InGaZnO₄, ZnGa₂O₄ and ZnAl₂O₄, seven separations of O 1s from a metal's line, less the same in that metal's own oxide, were 92% (0.23 eV) off in r²SCAN, which misses that bar, though the sources themselves scatter by 0.1 to 0.3 eV. The shifts of metal–metal bonds in GaSe and InSe had the right sign and were 33% too small, but are too few for a test. No shift at a vacancy or a hydride was checked.", "series": "XPS shifts: oxygen vacancies in amorphous InGaZnO₄", "cell": {"name": "cell 8, site 93", "atoms_with_no_defect": "In24 Ga24 Zn24 O96", "side_Å": 12.92, "film's_density_g/cm³": 5.84}, "charge": "0", "metals_about_the_vacant_site_in_the_perfect_film": "In3Ga", "atoms_within_4_Å_of_the_defect_or_described_below,_by_their_numbers_in_this_cell,_xyz_in_Å": "the vacant site: 0.00 0.00 0.00; O 75: 1.57 -0.66 0.53; In 14: -1.71 -0.13 -0.74; In 0: -0.10 -1.84 0.82; In 1: 2.08 -0.02 -1.31; Ga 30: -0.34 1.95 1.55; O 166: 0.58 2.45 0.00; O 155: -2.05 1.65 0.94; Ga 35: -0.03 2.29 -1.76; O 131: -1.83 1.83 -1.72; O 136: 1.04 1.19 -2.73; O 105: -0.03 0.99 3.09; O 101: -1.66 -1.51 2.37; O 156: 1.11 -1.59 -2.62; O 81: -0.66 -3.17 -0.88; Zn 70: 2.84 -1.10 1.90; O 108: -2.06 -0.96 -2.82; O 94: 1.33 -2.47 2.49; O 72: -3.66 -0.85 -0.50; O 98: 3.58 1.42 -0.99", "about_this_form": ["In r²SCAN this form's highest filled level lies 0.3 to 0.7 eV under the conduction edge. "], "atoms": [{"line": "O 1s of atom 72", "is": "the most changed O within 4 Å", "neighbours_(and_how_many_O_each_metal_has)": "Ga at 1.85 Å (5 O), In at 2.08 Å (4 O), In at 2.10 Å (6 O)", "from_the_defect_Å": 3.79, "in_the_perfect_film": "Ga at 1.97 Å (5 O), In at 2.06 Å (5 O), Ga at 2.17 Å (5 O), In at 2.22 Å (6 O)", "moved_from_there_Å": 0.4, "initial-state_shift_in_r²SCAN_eV": -0.11, "of_which_the_change_from_the_perfect_film_eV": -0.61, "shift_with_the_hole_eV": {"r²SCAN": -0.24, "LAK": -0.22, "HSE06": -0.26}}, {"line": "In 3d of atom 14", "is": "a metal with a share of the trapped electrons", "neighbours": "O at 2.08, 2.19, 2.27 and 2.47 Å; nearest metal In at 2.82 Å", "from_the_defect_Å": 1.87, "in_the_perfect_film": "O at 2.06, 2.07, 2.14, 2.14 and 2.26 Å; nearest metal Ga at 3.14 Å", "moved_from_there_Å": 0.26, "s_electrons_gained_in_r²SCAN": 0.2, "initial-state_shift_in_r²SCAN_eV": 0.14, "of_which_the_change_from_the_perfect_film_eV": -0.27, "shift_with_the_hole_eV": {"r²SCAN": -0.45, "LAK": -0.48, "HSE06": -0.49}}, {"line": "In 3d of atom 0", "is": "a metal with a share of the trapped electrons", "neighbours": "O at 2.06, 2.22, 2.23, 2.29 and 2.53 Å; nearest metal In at 2.82 Å", "from_the_defect_Å": 2.01, "in_the_perfect_film": "O at 2.11, 2.15, 2.19, 2.20, 2.23 and 2.40 Å; nearest metal Zn at 2.97 Å", "moved_from_there_Å": 0.28, "s_electrons_gained_in_r²SCAN": 0.06, "initial-state_shift_in_r²SCAN_eV": 0.37, "of_which_the_change_from_the_perfect_film_eV": 0.26, "shift_with_the_hole_eV": {"r²SCAN": -0.07, "LAK": -0.13, "HSE06": -0.1}}], "other_atoms_within_4_Å": {"columns": "the atom (and its neighbours), its distance from the defect in Å, its initial-state shift in r²SCAN, and the change in that from the perfect film, in eV", "rows": ["O 75 (In2Zn, was In2Zn2) 1.79 -0.46 0.06", "In 1 (5 O, was 6 O) 2.45 -0.24 -0.03", "Ga 30 (4 O, was 5 O) 2.51 0.03 0.12", "O 166 (InGa2) 2.51 0.43 0.23", "O 155 (In2Ga2) 2.80 -0.01 -0.13", "Ga 35 (4 O) 2.89 0.55 0.07", "O 131 (InGa2Zn) 3.11 0.91 -0.08", "O 136 (In2GaZn) 3.16 0.69 0.16", "O 105 (InGaZn) 3.24 -0.23 0.15", "O 101 (In2GaZn) 3.26 0.20 -0.03", "O 156 (In3Ga) 3.26 -0.04 0.03", "O 81 (In2Ga) 3.35 -0.26 -0.14", "Zn 70 (4 O) 3.59 -0.52 -0.22", "O 108 (In4) 3.62 -0.23 -0.29", "O 94 (InGaZn2) 3.75 -0.16 0.06", "O 98 (In2Ga) 3.97 -0.50 -0.01"]}, "initial-state_shifts_in_r²SCAN_of_the_cell's_95_O": {"mean_change_from_the_perfect_film_of_the_13_within_4_Å_eV": -0.05, "greatest_eV": {"here": 0.91, "at_the_same_sites_in_the_perfect_film": 0.99}, "number_over_+0.8_eV": {"here": 1, "at_the_same_sites_in_the_perfect_film": 1}}, "mean_seconds_for_one_hole_on_16_vCPUs,_with_the_last_two_starting_from_r²SCAN's_orbitals": {"the start in PBEsol": 245, "r²SCAN": 418, "LAK": 501, "HSE06": 2847}, "run_times": ["r²SCAN ground state, with core levels and field gradients, in VASP, 2 runs (167 to 168 atoms): 415 to 492 s each on 16 vCPUs (AMD EPYC, Intel Xeon).", "single points with a core hole in r²SCAN, then LAK, then HSE06, in VASP, 3 runs (167 atoms): 3,270 to 4,846 s each on 16 vCPUs (AMD EPYC, Intel Xeon).", "LAK ground state, with core levels and field gradients, in VASP (167 atoms): 554 s on 16 vCPUs (AMD EPYC).", "HSE06 ground state, with core levels and field gradients, in VASP (167 atoms): 1,952 s on 16 vCPUs (Intel Xeon)."]}